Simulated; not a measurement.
{"material": "amorphous Fe₅₉B₂₄Ni₁₇", "nominal_atomic_percent": {"B": 24.0, "Fe": 59.0, "Ni": 17.0}, "how_its_cells_were_made": "The learned potential PET-OMat-S 1.0 cooled 4 melts of about 100 atoms (starting temperature 2600 to 2800 K) at 70 to 78 K/ps, with its pressure corrected to DFT's, to 45% of their starting temperature, and then to 300 K in a few ps. VASP, in r²SCAN at one k-point, with collinear spin from a ferromagnetic start, then relaxed each glass's atoms and volume at 0 K. So fast a quench leaves more disorder than a real glass has, and the composition may really crystallise or unmix.", "cell": "Number 1 of 4. One cell's values scatter about the glass's.", "atoms_in_the_cell": {"B": 24, "Fe": 59, "Ni": 17}, "structure": {"method": "A learned potential's quench, relaxed in r²SCAN by VASP.", "cubic_cell_side_angstrom": 10.027, "positions_angstrom": {"B": [[7.13, 3.72, 6.84], [6.69, 3.59, 2.64], [8.47, 7.13, 5.52], [5.35, 1.69, 8.58], [7.99, 5.54, 0.53], [8.23, 1.87, 4.82], [4.05, 6.4, 1.24], [3.83, 9.92, 5.94], [0.99, 4.08, 6.49], [8.72, 8.91, 1.8], [5.87, 7.6, 3.45], [2.38, 9.61, 9.53], [9.5, 2.28, 0.96], [4.1, 5.49, 2.84], [6.77, 0.93, 5.2], [1.64, 7.7, 4.5], [1.01, 2.59, 5.65], [1.02, 9.42, 4.88], [4.73, 8.4, 6.13], [4.1, 4.5, 7.38], [1.38, 0.38, 3.47], [0.21, 4.13, 8.25], [9.79, 8.12, 8.33], [0.6, 5.21, 2.44]], "Fe": [[2.6, 2.13, 3.66], [4.18, 5.79, 9.17], [3.95, 7.03, 4.42], [1.02, 2.15, 7.7], [3.39, 1.12, 7.82], [0.1, 4.12, 4.35], [9.5, 6.84, 1.59], [7.92, 7.69, 3.65], [0.49, 8.64, 0.27], [6.52, 0.08, 9.15], [7.61, 3.31, 0.74], [7.59, 9.13, 6.07], [3.99, 6.56, 6.89], [5.57, 9.39, 4.39], [4.44, 4.63, 5.07], [6.87, 7.0, 1.63], [3.06, 9.36, 3.96], [8.3, 5.06, 2.67], [4.29, 0.13, 0.21], [4.67, 3.27, 2.97], [7.88, 5.23, 5.33], [2.35, 4.66, 3.63], [1.76, 7.25, 8.21], [6.52, 9.42, 1.88], [2.33, 9.77, 1.67], [8.34, 10.02, 3.71], [3.78, 8.83, 8.14], [6.13, 3.72, 8.92], [0.0, 6.42, 4.14], [3.82, 3.22, 9.11], [5.59, 2.12, 0.79], [9.7, 4.39, 0.63], [2.06, 0.86, 5.71], [0.98, 1.09, 9.9], [6.56, 1.49, 3.16], [8.01, 8.24, 9.88], [1.61, 5.85, 0.41], [0.38, 8.57, 3.1], [4.57, 1.64, 4.97], [5.56, 0.28, 6.88], [0.03, 8.23, 6.19], [8.08, 7.16, 7.51], [9.01, 2.4, 8.93], [5.73, 4.87, 1.17], [9.68, 6.3, 9.19], [2.19, 6.91, 2.57], [2.14, 4.91, 8.0], [8.23, 4.61, 8.3], [9.86, 5.75, 6.73], [7.37, 1.69, 7.1], [1.02, 3.11, 2.13], [6.68, 3.21, 4.85], [1.23, 9.65, 7.86], [8.9, 9.98, 8.4], [6.03, 5.39, 7.09], [5.33, 7.95, 10.01], [1.95, 5.99, 5.66], [6.11, 5.51, 3.57], [9.52, 0.73, 6.24]], "Ni": [[2.94, 7.83, 0.28], [9.08, 3.24, 6.36], [2.53, 8.41, 6.12], [4.43, 0.72, 2.56], [3.03, 2.08, 1.15], [5.18, 2.89, 6.9], [1.55, 3.35, 9.75], [8.08, 0.79, 0.79], [5.98, 8.01, 7.76], [3.27, 4.47, 1.26], [4.41, 8.22, 2.21], [0.03, 0.64, 2.02], [0.16, 1.69, 4.19], [8.59, 2.66, 2.81], [2.84, 3.26, 6.2], [6.67, 6.19, 9.25], [6.26, 7.15, 5.46]]}}, "density": {"method": "The volume that VASP's r²SCAN gave after the learned potential's quench.", "known_error": "Against 31 measured amorphous metals it was 3% high on average, and its root-mean-square error in a change was 9%.", "g_per_cm3": 7.5}}